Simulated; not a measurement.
{"formula": "Mg3ZrIr4", "space_group": "P4/mmm", "property": "electric field gradients and quadrupole couplings", "method": {"name": "r²SCAN", "program": "dft", "known_error": "These runs use's own PAW data, which differ from the ground state's."}, "notes": ["The gradients are for atoms at rest. Vzz is the tensor's principal value of largest size. A coupling is the size of eQVzz/h, for the isotope's tabulated quadrupole moment Q (Stone, IAEA, INDC(NDS)-0833, 2021). A site's number counts its element's sites in the structure's order.", "Spin–orbit coupling is left out, which can move the gradients at and beside Ir. In our tests it moved some heavy elements' by next to nothing, and Bi's in Bi₂Se₃ by over half."], "caution": "Some of these results are doubtful; see the notes after them.", "structure": {"cell": {"a": 4.441, "c": 6.274}, "sites": [["Mg", "1a", 0, 0, 0], ["Mg", "1b", 0, 0, 0.5], ["Mg", "1c", 0.5, 0.5, 0], ["Zr", "1d", 0.5, 0.5, 0.5], ["Ir", "4i", 0, 0.5, 0.2445]], "relaxed_in": "r²SCAN", "starting_structure": "a guess, made by putting other elements into another crystal's structure, and relaxing or resizing it with learned potentials"}, "values": {"sites": {"Mg1": {"Vzz_1e21_V_per_m2": 0.1, "asymmetry": 0.0, "isotope": "25Mg", "quadrupole_coupling_size_MHz": 0.489, "highest_NQR_line_MHz": 0.147}, "Mg2": {"Vzz_1e21_V_per_m2": 0.02}, "Mg3": {"Vzz_1e21_V_per_m2": 0.05, "asymmetry": 0.0, "isotope": "25Mg", "quadrupole_coupling_size_MHz": 0.254, "highest_NQR_line_MHz": 0.076}, "Zr": {"Vzz_1e21_V_per_m2": null}, "Ir": {"Vzz_1e21_V_per_m2": -4.83, "asymmetry": 0.86, "Vzz_axis": "at right angles to c", "isotope": "191Ir", "quadrupole_coupling_size_MHz": 95.3, "highest_NQR_line_MHz": 53.3}}}, "ground_state": {"method": "r²SCAN", "program": "dft", "energy_above_hull_meV_per_atom": 7, "magnetic_order": "none"}, "notes_on_the_results": {"notes": ["In 10²¹ V/m², Vzz comes out as +0.08 (asymmetry 0.00) at Zr. That isn't given as a value, since it changes much with the k-points.", "At Ir, a coarser mesh of k-points changes the gradient by 19%.", "By Löwdin's projections in the DFT code, Ir's d orbitals hold 8.40 electrons, and dxy + dx²−y² − (dxz + dyz)/2 − dz² is −0.09, with z along the axis of Vzz. These counts move charge from anions to cations, so they compare only between sites with like neighbours, and to about 0.03 electron. A positive imbalance makes Vzz more positive, but uneven p orbitals, which aren't counted, often outweigh it.", "The gradient at Ir is less sure than the known error says.", "At Mg1, Mg2 and Mg3, a coarser mesh of k-points may change the gradient by up to a quarter, or by 0.04 × 10²¹ V/m² where it is small.", "At Mg2 the asymmetry comes out as 0.00, and 25Mg's coupling and highest NQR line as 0.101 and 0.03 MHz. Only Vzz is given as a value, and it shows only that the gradient is near zero, since in a metal so small a one may be mostly the k-mesh's noise.", "Where the asymmetry is near 1, Vzz's sign and axis say little."]}, "run_times": {"this_property": ["r²SCAN single point with electric field gradients (8 atoms, 3,042 k-points): 1.8 min on 4 vCPUs (Intel Xeon).", "r²SCAN single point with electric field gradients on a coarser k-mesh as a check (8 atoms, 1,372 k-points): 21 s on 4 vCPUs (Intel Xeon).", "r²SCAN single point (8 atoms, 720 k-points): 15 s on 4 vCPUs (AMD EPYC).", "Together these used 9.5 vCPU-minutes."]}}